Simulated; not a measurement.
{"material": "YRh2Ge2", "space_group": "I4/mmm (139)", "method": "Plane-wave PAW DFT in our DFT code, on a perfect, fully ordered crystal, which may really be disordered, or stable only at another pressure or temperature. The main method, r²SCAN, relaxed it at 0 K within its space group, and searched its primitive cell for a lower electronic or magnetic state. Its Fermi surface is in r²SCAN, PBEsol, LAK (the meta-GGA of Lebeda, Aschebrock and Kümmel), HSE06 and r²SCAN with spin–orbit coupling, all from that structure and any moments, with no further search. Spin–orbit coupling is left out unless it's named. The interpolated bands were cut into sheets at a row of energies, for a thermal mean at 295 K, and Chambers's formula was summed over the electrons' semiclassical orbits on them, without magnetic breakdown. Except in any section on phonons, the scattering isn't calculated. Every state is assumed to have either the same mean free path λ or the same relaxation time, whose size then cancels from the weak-field Hall coefficient.", "definitions": "The Hall tensor R is that of E = (R B) × J, and is negative for electrons. Its mean is a third of its trace. The Hall density is 1/|eR|, from that mean, and counts the carriers only for a single round pocket. ρλ is the resistivity times an equal path, and its mean is that of the mean conductivity. The Hall mobility is the size of the mean R over the mean resistivity, so in an anisotropic metal it mixes directions. It's left out where the anisotropy is extreme, or puts it above the mobility for every choice of axes. The ballistic conductance is per area of the named plane. x lies along a, y in the plane of a and b, and z at right angles to both.", "tests": "Our tests, as shares of a Hall tensor's largest component (or of 0.5e-10 m³/C, if that is more), for assumed scattering: in the main method, finer meshes and sheets moved about 4,000 metals' tensors at 0 K by a median 0.3%, about one in 100 by over 10%, and the worst by 56%. Our own sum over the triangles stands in for the orbits where the usual sheets failed, where ρλ differs over tenfold between directions, or where the tensors at 0 and 295 K lie very far apart. In PBEsol, VASP with BoltzTraP2 repeated 131 cells of up to 8 atoms within a median 2.5% for equal paths and 5% for equal times, though a tenth were over about 20% off, and the worst 73%. The finer settings moved the mean transverse magnetoresistance at 100 T nm by a median 0.3% of itself and up to 20%, where it's over 0.001%. HSE06's k-mesh is twice as coarse as the others', and neither it nor the phonons' meshes were tested.", "lab_check": "Our Hall coefficients missed their lab check, which was fixed beforehand for equal paths. In 15 nonmagnetic compounds at room temperature, two of them silicides and none an aluminide, the main method's differed from the measured ones by a median 59%, with one sign wrong, and 5 of 14 elements' signs were wrong too. For equal times the compounds' differed by 57%, with no sign wrong. With the phonons' own scattering they differed by 39%, with no sign wrong, in the 14 that gave a value. Most of the measurements are of films or were read off figures, and three doubtful ones were left out. Other studies of three of our worst misses, which we looked for only afterwards, differ from those used by up to tenfold and lie nearer to ours, so these figures may overstate our errors up to twofold.", "series": ["Crystals in I4/mmm with 2 Ge, 2 Rh and 1 X in the primitive cell: Hall coefficients", "Crystals in I4/mmm with 2 Ge, 1 Y and 2 X in the primitive cell: Hall coefficients"], "doubts": ["Some of these results are doubtful; see the notes after them."], "with_the_phonons'_scattering": "Its phonons weren't calculated, so its stability is unchecked too.", "Hall_coefficient_at_295_K_for_assumed_scattering_1e-10_m3_C": {"r²SCAN": {"equal_mean_free_paths": {"field along a": 4.61, "field along c": -1.7, "mean": 2.51}, "equal_relaxation_times": {"field along a": 7.62, "field along c": 7.67, "mean": 7.64}}, "PBEsol": {"equal_mean_free_paths": {"field along a": 4.39, "field along c": -1.93, "mean": 2.29}, "equal_relaxation_times": {"field along a": 7.31, "field along c": 7.03, "mean": 7.21}}, "LAK": {"equal_mean_free_paths": {"field along a": 4.81, "field along c": 0.469, "mean": 3.36}, "equal_relaxation_times": {"field along a": 7.65, "field along c": 8.11, "mean": 7.8}}, "HSE06": {"equal_mean_free_paths": {"field along a": 4.74, "field along c": -0.093, "mean": 3.13}, "equal_relaxation_times": {"field along a": 6.79, "field along c": 6.18, "mean": 6.59}}, "r²SCAN with spin–orbit coupling": {"equal_mean_free_paths": {"field along a": 4.65, "field along c": -1.99, "mean": 2.44}, "equal_relaxation_times": {"field along a": 7.42, "field along c": 7.01, "mean": 7.28}}}, "its_mean_for_equal_paths": {"sign": "All 5 methods with a value have it positive, though they share that assumption.", "range_across_methods_1e-10_m3_C": 1.07, "as_percent_of_their_mean_size": 39.0}, "from_that_mean": {"r²SCAN": {"sign": "as of holes", "Hall_density_1e22_per_cm3": 2.49, "Hall_density_per_atom": 0.433, "Hall_mobility_for_each_nm_of_path_cm2_V_s": 1.54}, "PBEsol": {"sign": "as of holes", "Hall_density_1e22_per_cm3": 2.73, "Hall_density_per_atom": 0.475, "Hall_mobility_for_each_nm_of_path_cm2_V_s": 1.45}, "LAK": {"sign": "as of holes", "Hall_density_1e22_per_cm3": 1.86, "Hall_density_per_atom": 0.323, "Hall_mobility_for_each_nm_of_path_cm2_V_s": 2.01}, "HSE06": {"sign": "as of holes", "Hall_density_1e22_per_cm3": 1.99, "Hall_density_per_atom": 0.347, "Hall_mobility_for_each_nm_of_path_cm2_V_s": 1.79}, "r²SCAN with spin–orbit coupling": {"sign": "as of holes", "Hall_density_1e22_per_cm3": 2.56, "Hall_density_per_atom": 0.445, "Hall_mobility_for_each_nm_of_path_cm2_V_s": 1.49}}, "by_band_in_r²SCAN_for_equal_paths": {"about": "The bands near the Fermi level, upwards in energy, but for those with next to no part. Two that a screw axis sticks together on a face of the zone count as one.", "bands": [{"percent_of_the_conductivity": 33.8, "part_of_the_mean_Hall_coefficient_1e-10_m3_C": 1.84}, {"percent_of_the_conductivity": 65.0, "part_of_the_mean_Hall_coefficient_1e-10_m3_C": 1.1}, {"percent_of_the_conductivity": 1.2, "part_of_the_mean_Hall_coefficient_1e-10_m3_C": -0.438}]}, "magnetoresistance": {"about": "The rise of the resistivity in a field, in % and to no finer than 0.001, for equal paths. It depends only on the field times the path. A mean is over fields and currents along x, y and z. These values have no lab check.", "transverse_mean": {"r²SCAN": {"100 T nm": 0.78, "1000 T nm": 22.0}, "PBEsol": {"100 T nm": 0.85, "1000 T nm": 24.0}, "LAK": {"100 T nm": 0.64, "1000 T nm": 19.0}, "HSE06": {"100 T nm": 0.38, "1000 T nm": 14.0}, "r²SCAN with spin–orbit coupling": {"100 T nm": 0.74, "1000 T nm": 22.0}}, "longitudinal_mean": {"r²SCAN": {"100 T nm": 0.29, "1000 T nm": 11.0}, "PBEsol": {"100 T nm": 0.34, "1000 T nm": 12.0}, "LAK": {"100 T nm": 0.26, "1000 T nm": 10.0}, "HSE06": {"100 T nm": 0.18, "1000 T nm": 9.7}, "r²SCAN with spin–orbit coupling": {"100 T nm": 0.28, "1000 T nm": 11.0}}, "in_r²SCAN_at_100_T_nm": {"field along x": {"current along x": 0.33, "current along y": 0.84, "current along z": 0.53}, "field along y": {"current along x": 0.84, "current along y": 0.33, "current along z": 0.53}, "field along z": {"current along x": 0.97, "current along y": 0.97, "current along z": 0.22}}}, "Fermi_surface": {"r²SCAN": {"rho_lambda_1e-16_ohm_m2": {"along a": 20.5, "along c": 11.6, "mean": 16.3}, "mean_speed_1e5_m_s": 5.66, "ballistic_conductance_1e15_S_m2": {"(001)": 0.56, "(100)": 0.401, "(110)": 0.388, "(101)": 0.427, "(111)": 0.412}}, "PBEsol": {"rho_lambda_1e-16_ohm_m2": {"along a": 19.7, "along c": 11.3, "mean": 15.8}, "mean_speed_1e5_m_s": 5.27, "ballistic_conductance_1e15_S_m2": {"(001)": 0.574, "(100)": 0.412, "(110)": 0.401, "(101)": 0.442, "(111)": 0.427}}, "LAK": {"rho_lambda_1e-16_ohm_m2": {"along a": 21.3, "along c": 11.7, "mean": 16.7}, "mean_speed_1e5_m_s": 5.96, "ballistic_conductance_1e15_S_m2": {"(001)": 0.557, "(100)": 0.387, "(110)": 0.375, "(101)": 0.415, "(111)": 0.399}}, "HSE06": {"rho_lambda_1e-16_ohm_m2": {"along a": 23.1, "along c": 11.7, "mean": 17.4}, "mean_speed_1e5_m_s": 7.44, "ballistic_conductance_1e15_S_m2": {"(001)": 0.546, "(100)": 0.361, "(110)": 0.351, "(101)": 0.393, "(111)": 0.376}}, "r²SCAN with spin–orbit coupling": {"rho_lambda_1e-16_ohm_m2": {"along a": 20.4, "along c": 11.7, "mean": 16.3}, "mean_speed_1e5_m_s": 5.54, "ballistic_conductance_1e15_S_m2": {"(001)": 0.558, "(100)": 0.401, "(110)": 0.388, "(101)": 0.427, "(111)": 0.412}}}, "at_0_K": {"Hall_coefficient_1e-10_m3_C": {"r²SCAN": {"equal_mean_free_paths": {"field along a": 4.29, "field along c": -2.89, "mean": 1.9}, "equal_relaxation_times": {"field along a": 7.73, "field along c": 7.85, "mean": 7.77}}}, "largest_change_of_a_component_with_finer_meshes_and_sheets_in_r²SCAN": {"equal_mean_free_paths": {"1e-10_m3_C": 0.004, "percent_of_the_largest_component": 0.1}, "equal_relaxation_times": {"1e-10_m3_C": 0.006, "percent_of_the_largest_component": 0.1}}}, "copper_calculated_likewise": {"Hall_coefficient_at_295_K_1e-10_m3_C": {"with_the_phonons'_scattering": {"r²SCAN": -0.399, "PBEsol": -0.389, "RPBE": -0.477}, "equal_mean_free_paths": {"r²SCAN": -0.357, "PBEsol": -0.358, "LAK": -0.35, "HSE06": -0.375}, "equal_relaxation_times": {"r²SCAN": -0.452, "PBEsol": -0.453, "LAK": -0.444, "HSE06": -0.472}}, "transverse_magnetoresistance_at_100_T_nm_percent": {"r²SCAN": 0.027, "PBEsol": 0.027, "LAK": 0.027, "HSE06": 0.028}}, "structure_in_r²SCAN": {"conventional_cell": {"lengths_A": [4.1103, 4.1103, 10.2984], "angles_deg": [90.0, 90.0, 90.0]}, "primitive_vectors_A": [[-2.0552, 2.0552, 5.1492], [2.0552, -2.0552, 5.1492], [2.0552, 2.0552, -5.1492]], "fractional_sites": [["Y", 0.0, 0.0, 0.0], ["Rh", 0.75, 0.25, 0.5], ["Rh", 0.25, 0.75, 0.5], ["Ge", 0.3779, 0.3779, 0.0], ["Ge", 0.6221, 0.6221, 0.0]]}, "notes_on_the_results": {"doubts": ["For a field along at least one axis, the Hall coefficient's sign depends on the scattering."]}, "run_times": ["r²SCAN relaxation of the crystal, with a search for lower electronic states, in our DFT code (5 atoms): 193 s on 32 vCPUs (AMD EPYC).", "r²SCAN Fermi sheets at 295 K, with their orbits in a magnetic field, in our DFT code (5 atoms): 219 s on 16 vCPUs (AMD EPYC).", "r²SCAN Fermi sheets at 0 K, with their orbits in a magnetic field, in our DFT code, 2 runs (5 atoms): 31 to 87 s each on 16 vCPUs (Intel Xeon).", "PBEsol Fermi sheets at 295 K, with their orbits in a magnetic field, in our DFT code (5 atoms): 127 s on 16 vCPUs (Intel Xeon).", "LAK Fermi sheets at 295 K, with their orbits in a magnetic field, in our DFT code (5 atoms): 90 s on 16 vCPUs (AMD EPYC).", "HSE06 Fermi sheets at 295 K, with their orbits in a magnetic field, in our DFT code (5 atoms): 235 s on 16 vCPUs (Intel Xeon).", "r²SCAN with spin–orbit coupling Fermi sheets at 295 K, with their orbits in a magnetic field, in our DFT code (5 atoms): 101 s on 16 vCPUs (AMD EPYC)."]}